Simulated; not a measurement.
{"formula": "Sr2MnPt2", "space_group": "Immm", "property": "plasma frequency and Fermi velocity", "method": {"name": "r²SCAN", "program": "The DFT code and BoltzTraP2 26.3.1", "known_error": "In our tests on 28 metals, its plasma frequencies missed the measured ones by 13% in the median and were mostly too high, most of all in the magnets Fe and FeSn, at 1.7 and 2.6 times the measured."}, "notes": ["BoltzTraP2 interpolated the bands from 621 irreducible k-points. The sums over the Fermi surface are at 300 K, without spin–orbit coupling. The plasma frequency is Drude's, unscreened. All electrons are taken to have one mean free path λ, which isn't calculated. Correlations that make electrons heavier are left out.", "These are the figures of the magnetic order that is given, and can change much with that order.", "The remaining notes are on the crystal's structure and ground state.", "r²SCAN can give a metal moments that are too large, or that the real one lacks, and can choose the wrong order."], "structure": {"cell": {"a": 4.373, "b": 5.784, "c": 9.485}, "sites": [["Sr", "4i", 0, 0, 0.3021], ["Mn", "2b", 0, 0.5, 0.5], ["Pt", "4g", 0, 0.2558, 0]], "relaxed_in": "r²SCAN", "starting_structure": "a calculated one from the Alexandria database"}, "values": {"plasma_frequency_eV": 3.51, "rms_fermi_velocity_1e5_m_per_s": 4.86, "resistivity_times_mean_free_path_1e-16_ohm_m2": 22.2, "lowest_plasma_frequency_eV": 2.84, "highest_plasma_frequency_eV": 4.44, "resistivity_times_mean_free_path_along_best_axis_1e-16_ohm_m2": 16.2, "resistivity_times_mean_free_path_along_worst_axis_1e-16_ohm_m2": 29.3}, "ground_state": {"method": "r²SCAN", "program": "dft", "energy_above_hull_meV_per_atom": 15, "magnetic_order": "antiferromagnetic"}, "notes_on_the_results": {"notes": ["The plasma frequency is 4.44 eV along b, 3.03 along a and 2.84 along c, with a root mean square of 3.51. On their own k-mesh, these sums have 0.48 states per eV and atom at the Fermi level.", "The resistivity times λ is 16.2 × 10⁻¹⁶ Ω m² along b, 25.6 along a and 29.3 along c, with a harmonic mean of 22.2."]}, "run_times": {"this_property": ["r²SCAN single point with band energies, 6 runs (10 atoms, 405 k-points, spin-polarised): from 34 s (bands at 311 k-points) to 91 s (bands at 320 k-points) on 16 vCPUs, summing to 5.5 min.", "BoltzTraP2, band interpolation and Boltzmann transport, 3 runs (10 atoms, 10 bands): from 6 s (93 irreducible k-points) to 7 s (621 irreducible k-points) on 4 vCPUs (Intel Xeon), summing to 19 s.", "Together these used 89 vCPU-minutes."]}}